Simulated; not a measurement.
{"formula": "Ba2BiAlTe5", "space_group": "Cmc2_1", "property": "band gap under pressure", "method": {"name": "r²SCAN+rVV10, from cells of slightly less and more volume with the shape and atoms relaxed, at 0 K", "program": "dft", "known_error": "In our tests of r²SCAN on nine mostly stiff crystals without moments, the gap's dE/d ln V was on average 1.0 eV from the measured one and its dE/dP 7 meV per GPa, though a soft crystal's error per GPa can be many times that."}, "notes": ["The slopes leave out spin–orbit coupling, which can change them.", "The remaining notes are on the crystal's structure and ground state.", "Without spin–orbit coupling, the gap in r²SCAN+rVV10 of a compound of Pb, Bi or Po can be far wider than the real one, as it is in PbTe and Bi₂Te₃.", "With spin–orbit coupling a gap in r²SCAN+rVV10 is usually too narrow, so it needn't be nearer the real one than the gap without."], "caution": "Some of these results are doubtful; see the notes after them.", "values": {"gap_slope_with_pressure_meV_per_GPa": -18.8, "gap_slope_with_log_volume_eV": 0.61, "least_direct_gap_slope_with_log_volume_eV": 0.4, "hydrostatic_bulk_modulus_GPa": 32.3}, "structure": {"cell": {"a": 4.511, "b": 20.168, "c": 14.237}, "sites": [["Ba", "4a", 0, 0.116, 0], ["Ba", "4a", 0, 0.1259, 0.3605], ["Bi", "4a", 0, 0.2054, 0.6578], ["Al", "4a", 0, 0.4413, 0.264], ["Te", "4a", 0, 0.0365, 0.6617], ["Te", "4a", 0, 0.2899, 0.011], ["Te", "4a", 0, 0.3148, 0.3172], ["Te", "4a", 0, 0.352, 0.679], ["Te", "4a", 0, 0.5041, 0.4219]], "relaxed_in": "r²SCAN+rVV10", "starting_structure": "a calculated one from the Alexandria database"}, "ground_state": {"method": "r²SCAN+rVV10", "program": "dft", "energy_above_hull_meV_per_atom": 0, "band_gap_eV": 1.52, "band_gap_with_spin_orbit_eV": 1.09, "magnetic_order": "none"}, "notes_on_the_results": {"notes": ["With 2% less and more volume (steps of 0.02 in ln V), and the shape and atoms relaxed, the pressure changes by +0.67 and −0.62 GPa, which is a bulk modulus of 32.3 GPa. Each 1% of volume changes a by 0.19%, b by 0.46% and c by 0.34%.", "The r²SCAN+rVV10 gap changes by −13 meV when squeezed and by +12 meV when stretched, so dE/d ln V is 0.61 eV and dE/dP is −18.8 meV per GPa.", "The least direct gap changes by −9 meV when squeezed and by +7 meV when stretched, so its dE/d ln V is 0.40 eV and its dE/dP is −12.3 meV per GPa.", "A slope of under 1 eV in the volume is within the method's error, so even its sign is unsure."]}, "run_times": {"this_property": ["r²SCAN+rVV10 relaxation in a fixed cell, 8 runs (18 atoms, 81 k-points): from 39 s (3 steps) to 97 s (6 steps) on 16 vCPUs (AMD EPYC), summing to 7.6 min.", "r²SCAN+rVV10 single point with band energies, 3 runs (18 atoms, 20 k-points, bands at 23 k-points): 18 to 21 s each on 16 vCPUs (AMD EPYC), summing to 57 s.", "Together these used 2.3 vCPU-hours."]}}